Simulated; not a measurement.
{"formula": "Cs3Cu2MnBr9", "space_group": "P-3m1", "property": "magnetic ground state among collinear orders", "method": {"name": "r²SCAN+U+rVV10 (U = 1.7 eV on Mn)", "program": "dft", "known_error": "On oxides and halides with a U in our tests, it told rightly whether a magnet has a net moment or is an antiferromagnet in 158 of 184, missed measured ordered moments by 0.3 μB on average, and gave an order to 10 of 11 that really have none. Its competing phases and elements may have used any of our builds. Put on one zero, their energies agreed within 0.13 meV per atom in nine of ten, but about one magnetic run in fifty ended in another state."}, "notes": ["The moments are spins alone, and a site's is that within a sphere whose radius is about 0.4 of its atom's shortest bond.", "A label such as Br1 counts that element's sites, in the structure's order.", "The polarisation is averaged over about 0.1 eV.", "r²SCAN binds monovalent Cu in halides too weakly against divalent Cu and the metal, by 0.3 to 0.5 eV for each Cu atom in our tests against measurement. So it makes the real CuCl, CuBr and CuI unstable, and halides with less Cu too stable."], "caution": "Some of these results are doubtful; see the notes after them.", "structure": {"cell": {"a": 7.403, "c": 9.053}, "sites": [["Cs", "1a", 0, 0, 0], ["Cs", "2d", "1/3", "2/3", 0.3317], ["Cu", "2d", "1/3", "2/3", 0.8406], ["Mn", "1b", 0, 0, 0.5], ["Br", "3e", 0.5, 0, 0], ["Br", "6i", 0.1684, 0.8316, 0.6688]], "relaxed_in": "r²SCAN+U+rVV10 (U = 1.7 eV on Mn)", "starting_structure": "a calculated one from the Alexandria database"}, "values": {"magnetic_order": "ferrimagnetic", "kind_of_order_is_decided_in_this_method": true, "net_moment_μB_per_formula_unit": 3.0, "magnetisation_T": 0.081, "site_moments_μB": {"Cu": -0.43, "Mn": 4.38, "Br1": -0.11, "Br2": -0.05}, "spin_polarisation_at_fermi_level_percent": 90, "whole_band_gap_of_the_insulating_spin_eV": 2.71, "list_of_orders": [{"order": "parallel spins on Mn with Cu opposed", "energy_meV_per_magnetic_atom": 0}, {"order": "spins opposed in none of the Mn–Mn pairs at 7.40 Å and all at 9.05 Å (0.2 μB on Cu)", "energy_meV_per_magnetic_atom": 15.6}, {"order": "spins opposed in none of the Mn–Mn pairs at 7.40 Å and half at 9.05 Å", "energy_meV_per_magnetic_atom": 21}, {"order": "spins opposed in 2/3 of the Mn–Mn pairs at 7.40 Å and none at 9.05 Å (0.2 μB on Cu)", "energy_meV_per_magnetic_atom": 55}]}, "ground_state": {"method": "r²SCAN+U+rVV10", "program": "dft", "energy_above_hull_meV_per_atom": 32}, "notes_on_the_results": {"notes": ["By their coarse meshes of k-points, the list's energies can be several meV off.", "The pairs that Br bridges at over 140° are Cu–Br–Cu at 5.16 Å (180°), all parallel; and Cu–Br–Mn at 5.27 Å (179°), all opposed.", "This is the lowest state found from ten collinear starts. The list's distances and energies, per Mn, are from rougher runs with fewer k-points, on the structure relaxed from parallel spins. With the full k-points, and relaxed only where that promised a gain, the best other state whose large spins aren't parallel (spins opposed in none of the pairs at 7.40 Å and half at 9.05 Å) lies 4.8 meV per Mn higher. The best other state turns over less often than the simplest orders do, as with two layers up and two down, or unevenly, as with one spin in four. Against parallel spins, the lowest of the simplest lies at +21 meV per Mn with the full k-points. The list leaves out further states, from +88 up.", "The electrons with a U may settle in several states, and this is the lowest that a search found in this cell.", "The ground state's Fermi level lies about 1.0 eV below a gap of about 1.2 eV, with 2 holes between them for every 15 atoms. It is a half-metal, with its gap in the minority spin. The polarisation's average reaches an edge of that gap, so the polarisation isn't a half-metal's 100% in the other spin, and the crystal may only be near one.", "The crystal comes out as a metal with its U, which suits insulators: a U favours moments, and an order of charges or orbitals that would open a gap can be missed."]}}